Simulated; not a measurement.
{"formula": "KLiGeCl4", "space_group": "P2_1/m", "property": "refractive index and optical absorption", "method": {"name": "r²SCAN+rVV10 by independent particles, moved to HSE06's gap, without excitons, local fields, phonons or spin–orbit coupling", "program": "dft", "known_error": "In our tests on 54 crystals with direct gaps over 1.2 eV, it missed the refractive index measured below the gap by 3% on average, while Abbe numbers were about a quarter too high, and absorption near the edge was often only half the measured."}, "notes": ["The onsets rest on HSE06's gap, which is too narrow in such halides, and leave out excitons, which lower a real edge and so take back part of that error. In our tests on five, that gap lay from 1.5 eV under the measured edge of absorption to 0.3 above it.", "Coordinates of k are in the reciprocal axes of the conventional cell.", "The remaining notes are on the crystal's structure and ground state.", "The gap of a halide in r²SCAN+rVV10 is typically 25 to 35% too narrow, by our tests."], "caution": "The crystal's structure or ground state is in some doubt; see the notes after the results.", "structure": {"cell": {"a": 5.633, "b": 6.819, "c": 10.03, "beta": 114.44}, "sites": [["K", "2e", 0.1842, 0.25, 0.4285], ["Li", "2e", 0.7405, 0.25, 0.8046], ["Ge", "2e", 0.3875, 0.25, 0.0599], ["Cl", "2e", -0.033, 0.25, 0.0701], ["Cl", "2e", 0.812, 0.25, 0.5995], ["Cl", "4f", 0.5659, 0.0092, 0.2374]], "relaxed_in": "r²SCAN+rVV10", "starting_structure": "a calculated one from the Alexandria database"}, "values": {"refractive_index_at_long_wavelengths": 1.81, "electronic_permittivity": 3.28, "refractive_index_at_589_nm": 1.86, "refractive_index_at_589_nm_by_polarisation": {"nearly perpendicular to the ab plane": 1.81, "along b": 1.84, "at 8° from a": 1.92}, "birefringence_at_long_wavelengths": 0.082, "birefringence_at_589_nm": 0.106, "abbe_number": 24, "onset_of_direct_absorption_at_1_per_μm_eV": 4.21, "onset_above_band_gap_eV": 0.0, "onset_of_direct_absorption_at_10_per_μm_eV": 4.3, "direct_absorption_at_589_nm_per_μm": 0, "efficiency_of_an_ideal_solar_cell_0.5_μm_thick_by_direct_absorption_percent": 0.0}, "ground_state": {"method": "r²SCAN+rVV10", "program": "dft", "energy_above_hull_meV_per_atom": 65, "magnetic_order": "none"}, "notes_on_the_results": {"notes": ["Every transition is moved up by 0.63 eV, which makes the least direct gap 4.21 eV, as in HSE06. That is also its band gap.", "The transition across r²SCAN+rVV10's least direct gap, at the zone-boundary point k = (0.5, 0, 0), is allowed: its Kane energy 2|p|²/m is 1.83 eV, as a mean over polarisations.", "Some polarisation reaches 1 per μm at 4.21 eV, and at 4.80 eV all of them do, a spread of 0.59 eV. The first polarisation lies at 4° from a and the last along b, 90° apart.", "Up to 11 eV, the mean ε₂, smoothed by 0.1 eV, has peaks of 3.0 at 6.2 eV, 2.3 at 7.0 eV and 3.5 at 9.8 eV.", "The remaining notes are on the crystal's structure and ground state.", "The crystal's relaxation moved far from the starting structure."]}, "run_times": {"this_property": ["HSE06 single point with band energies (14 atoms, 16 k-points, bands at 3 k-points): 25 s on 16 vCPUs (Intel Xeon).", "r²SCAN+rVV10 single point with independent-particle optics (14 atoms, 60 k-points, 118 bands, k·p interpolation between the k-points): 71 s on 4 vCPUs (Intel Xeon).", "r²SCAN+rVV10 single point with independent-particle optics (14 atoms, 60 k-points, 1 k-point for the optics, 33 empty bands): 41 s on 4 vCPUs (Intel Xeon).", "Together these used 14 vCPU-minutes."]}}